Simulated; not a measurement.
{"formula": "HgZnS2", "space_group": "P-4m2", "property": "lattice thermal conductivity", "of": {"temperature_K": 600}, "method": {"name": "the phonons' Boltzmann equation with three-phonon, four-phonon and isotope scattering, and wave-like tunnelling between branches, on forces from r²SCAN", "program": "The DFT code, phono3py 4.13 and FourPhonon 1.3, with our own scripts for the force constants", "known_error": "In our tests near 300 K, some in PBEsol, crystals that were too anharmonic for this method or had imaginary modes came out at 0.3 to 4 times the measured value."}, "notes": ["Hg and Zn are ordered here on sites with like surroundings, over which a real sample may mix them at random. The conductivity is the ordered model's. Scattering by disorder is left out, so the disordered alloy's may be several times lower, above all where it mixes unlike masses.", "Wavevectors q are in the reciprocal axes of the conventional cell.", "The values leave out spin–orbit coupling."], "caution": "Some of these results are doubtful; see the notes after them.", "values": {"conductivity_W_per_m_K": null}, "structure": {"cell": {"a": 3.963, "c": 5.744}, "sites": [["Hg", "1a", 0, 0, 0], ["Zn", "1c", 0.5, 0.5, 0.5], ["S", "2g", 0, 0.5, 0.28]], "relaxed_in": "r²SCAN", "starting_structure": "a calculated one from the Open Quantum Materials Database"}, "ground_state": {"method": "r²SCAN", "program": "dft", "energy_above_hull_meV_per_atom": 34, "magnetic_order": "none"}, "notes_on_the_results": {"notes": ["The conductivity isn't settled, since in displacements as large as thermal motion's at 600 K the cubic forces are 32.0% of the harmonic ones, and we trust force constants of the lattice at rest only up to 30%. The fitted force constants give no imaginary phonon.", "Its phonons' widths are on average 8.5% of their frequencies, where we trust this perturbation theory only up to 8%. Without four-phonon scattering, whose calculated rates are unsure once they are so high, the mean width would be 5.1%. The solution itself came to 1.00 W/(m K), as a mean over directions. That and the figures below may be far off, and count as no values. In our tests, crystals that were too anharmonic mostly came out at 0.4 to 0.9 times their measured conductivities, but CuI at 4 times. The force constants were fitted to the forces in 128 randomly displaced supercells, with Born charges found by perturbation theory with r²SCAN.", "By direction, the solution came to 1.24 W/(m K) in the plane of a and b, and 0.53 along c.", "The heat capacity is 1.80 MJ/(m³ K). In displacements as large as classical thermal motion's, the cubic forces are 32% of the harmonic ones. The strongest bonds set that figure, which says little of a loosely held atom. Over all the modes, most of which carry little heat, the phonons' widths are on average 8.5% of their frequencies, and would be 5.1% without four-phonon scattering. Four-phonon collisions make 44% of the scattering of those that carry the heat.", "Half of the heat is carried by phonons below 69 cm⁻¹, and nine tenths below 140, in a spectrum that reaches 315 and whose widest gap runs from 165 to 210. Half is carried by free paths of over 4.0 nm, in modes that hold 4.4% of the heat capacity. Half is carried by phonons that are faster than 2.0 km/s, and half by those that live longer than 1.8 ps. These medians follow whichever modes still carry the heat, so more scattering can raise them. Those figures are of the mean over directions. In the worst one, half of the heat is carried by modes that hold 0.89% of the heat capacity, and the carriers' velocities have a median component that way of 1.1 km/s, and their lifetimes a median of 2.5 ps. In the best, those are 2.2%, 1.8 km/s and 1.7 ps.", "By frequency, in steps of 20 cm⁻¹ from zero, the shares of the heat are 13, 17, 11, 21, 15, 8, 5 and 5%, with 5% above 160. By branch, counted from the lowest at each wavevector, the first 6 carry 7, 19, 12, 27, 28 and 3%, and the other 6 together 4%.", "These are the 8 modes with the largest shares of the heat on this mesh of 3,757 wavevectors, each with its number of equivalent wavevectors, its frequency, speed and lifetime, and their joint share: branch 3 at q = (1/17, 0, 0), ×4, 20 cm⁻¹, 3.5 km/s, 14 ps, 2.0%; branch 2 at q = (1/17, 0, 0), ×4, 12 cm⁻¹, 2.5 km/s, 26 ps, 1.9%; branch 3 at q = (0, 0, 1/13), ×2, 17 cm⁻¹, 3.8 km/s, 24 ps, 1.7%; branch 3 at q = (1/17, 0, 1/13), ×8, 28 cm⁻¹, 3.4 km/s, 5.8 ps, 1.3%; branch 2 at q = (2/17, 0, 1/13), ×8, 19 cm⁻¹, 2.3 km/s, 15 ps, 1.2%; branch 2 at q = (1/17, 0, 1/13), ×8, 11 cm⁻¹, 1.6 km/s, 24 ps, 1.1%; branch 1 at q = (1/17, 0, 0), ×4, 7 cm⁻¹, 1.4 km/s, 49 ps, 1.0%; branch 2 at q = (1/17, 1/17, 0), ×4, 16 cm⁻¹, 2.0 km/s, 26 ps, 1.0%. The modes nearest Γ also stand for the longer waves that the mesh misses, so their shares, and those of the lowest frequencies, depend on the mesh. The four-phonon rates are sampled at random, so the lifetime and share of a mode that is scattered mostly that way can be far off.", "It would be 97% higher without four-phonon scattering, 1% higher with one isotope of each element, and 2% lower by relaxation times, which treat every collision as resisting the flow. The rise without four-phonon scattering is more than those collisions' share suggests, partly since it rests on modes with little other scattering, which are sampled coarsely. Tunnelling between modes gives 15% of it, or 0.15 W/(m K), which is left out of the shares of the heat above. Our own correction for the longest sound waves, which phono3py's mesh samples poorly, gives 4% of the conductivity. In grains of 100 nm, whose walls scatter every phonon, it is 0.93 W/(m K), or 93% as much. Of the heat in those grains, tunnelling aside, half is carried below 72 cm⁻¹ and nine tenths below 141, and the lowest three branches carry 34%. With the bulk crystal's tunnelling, the conductivity within such a grain is 1.15 W/(m K) along a, 1.15 along b and 0.47 along c. Tunnelling isn't calculated again for the mean values without four-phonon scattering, with one isotope of each element and in grains, but is held at 0.15 W/(m K).", "By the fitted force constants, the lowest optical mode at Γ is 40 cm⁻¹, moving the atoms mostly perpendicular to c, with 47% of its kinetic energy on Zn, 34% on Hg and 19% on S; and the lowest mode of the waves that double the cell, at R, is 21 cm⁻¹, moving the atoms mostly perpendicular to c, with 94% of its kinetic energy on Hg. Under 40 cm⁻¹ the fit can be off by tens of cm⁻¹, and can hide a weak instability.", "At 600 K its phonons are strongly damped. Heat then also shifts their frequencies, which is left out, and can change the value by a third or more.", "A separate calculation of its harmonic spectrum, by frozen waves, found no imaginary mode at its own wavevectors.", "The remaining notes are on the crystal's structure and ground state.", "Learned potentials relaxed some other structures of this formula and put them higher, and DFT didn't calculate them, so one may still be lower.", "Without spin–orbit coupling, a narrow gap in r²SCAN of a compound of Sb, Te, Hg or Tl can be too wide as well as too narrow."]}, "run_times": {"this_property": ["Drawing of randomly displaced supercells: 1 s on 4 vCPUs (AMD EPYC).", "r²SCAN single point, 126 runs: from 6 s (16 atoms, 2×2×2 k-mesh) to 38 s (32 atoms, 12 k-points) on 4 vCPUs (AMD EPYC), summing to 37 min.", "r²SCAN single point, 6 runs: from 10 s (28 atoms, 20 k-points) to 23 s (32 atoms, 3×3×3 k-mesh) on 16 vCPUs (AMD EPYC), summing to 1.7 min.", "r²SCAN DFPT permittivity and Born charges with their ground state (4 atoms, 256 k-points, 864-point k-mesh for the density and further k-points of its own for the field's response): 61 s on 4 vCPUs (AMD EPYC).", "phono3py and FourPhonon, phonon Boltzmann transport with three-phonon scattering and randomly sampled four-phonon processes, after a fit of force constants to given forces (4 atoms, 3,757 three-phonon q-points): 2.8 min on 16 vCPUs (AMD EPYC).", "Together these used 3.7 vCPU-hours."]}}